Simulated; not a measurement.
{"formula": "Cu2MnCr3S8", "space_group": "Pmna", "property": "electric field gradients and quadrupole couplings", "method": {"name": "r²SCAN", "program": "dft", "known_error": "In our tests on 74 crystals, none a known magnet or with a U, 83 quadrupole couplings lay typically 10% from the measured ones, but small ones can be far off, and in four salts with nearly degenerate d orbitals Fe's Mössbauer splittings were mostly 1.6 to 3 times too large."}, "notes": ["The gradients are for atoms at rest. Vzz is the tensor's principal value of largest size. A coupling is the size of eQVzz/h, for the isotope's tabulated quadrupole moment Q (Stone, IAEA, INDC(NDS)-0833, 2021). A site's number counts its element's sites in the structure's order.", "The gradients are those of the magnetic state, whose order, uneven filling of the orbitals or slight distortion can give a site a gradient or an asymmetry that the structure's symmetry forbids. Where it makes a site's atoms differ, the largest is given. An NQR line leaves out the hyperfine field of that order, which would split it.", "The remaining notes are on the crystal's structure and ground state.", "Without a U, r²SCAN can turn an insulating sulfide or selenide with moments into a metal, as r²SCAN did GaV₄S₈ in our tests, though most such metals had no gap in HSE06 either.", "r²SCAN can give a metal moments that are too large, or that the real one lacks, and can choose the wrong order."], "values": {"sites": {"Cu": {"Vzz_1e21_V_per_m2": 0.86, "asymmetry": 0.3, "Vzz_axis": "towards a neighbouring S", "isotope": "63Cu", "quadrupole_coupling_size_MHz": 4.59, "highest_NQR_line_MHz": 2.33}, "Mn": {"Vzz_1e21_V_per_m2": -0.55, "asymmetry": 0.37, "isotope": "55Mn", "quadrupole_coupling_size_MHz": 4.42, "highest_NQR_line_MHz": 1.29}, "Cr1": {"Vzz_1e21_V_per_m2": -0.95, "asymmetry": 0.5, "isotope": "53Cr", "quadrupole_coupling_size_MHz": 3.43, "highest_NQR_line_MHz": 1.79}, "Cr2": {"Vzz_1e21_V_per_m2": -0.79, "asymmetry": 0.6, "isotope": "53Cr", "quadrupole_coupling_size_MHz": 2.85, "highest_NQR_line_MHz": 1.51}, "S1": {"Vzz_1e21_V_per_m2": 3.92, "asymmetry": 0.36, "isotope": "33S", "quadrupole_coupling_size_MHz": 6.58, "highest_NQR_line_MHz": 3.36}, "S2": {"Vzz_1e21_V_per_m2": 1.5, "asymmetry": 0.11, "isotope": "33S", "quadrupole_coupling_size_MHz": 2.51, "highest_NQR_line_MHz": 1.26}, "S3": {"Vzz_1e21_V_per_m2": 4.02, "asymmetry": 0.36, "isotope": "33S", "quadrupole_coupling_size_MHz": 6.75, "highest_NQR_line_MHz": 3.44}}}, "structure": {"cell": {"a": 6.95, "b": 6.964, "c": 9.841}, "sites": [["Cu", "4h", 0, 0.2489, 0.3733], ["Mn", "2a", 0, 0, 0], ["Cr", "2d", 0, 0.5, 0], ["Cr", "4g", 0.25, 0.7504, 0.25], ["S", "4h", 0, 0.014, 0.7601], ["S", "4h", 0, 0.484, 0.7569], ["S", "8i", 0.2347, 0.2477, 0.993]], "relaxed_in": "r²SCAN", "starting_structure": "a guess, made by putting other elements into another crystal's structure, and relaxing or resizing it with learned potentials"}, "ground_state": {"method": "r²SCAN", "program": "dft", "energy_above_hull_meV_per_atom": 0, "magnetic_order": "ferromagnetic"}, "notes_on_the_results": {"notes": ["By Löwdin's projections, Cu's d orbitals hold 9.67 electrons, and dxy + dx²−y² − (dxz + dyz)/2 − dz² is +0.02, with z along the axis of Vzz. These counts move charge from anions to cations, so they compare only between sites with like neighbours, and to about 0.03 electron. A positive imbalance makes Vzz more positive, but uneven p orbitals, which aren't counted, often outweigh it.", "At Mn, Cr1, Cr2, S1, S2 and S3, a coarser mesh of k-points may change the gradient by up to a quarter, or by 0.04 × 10²¹ V/m² where it is small."]}, "run_times": {"this_property": ["r²SCAN single point with electric field gradients, 2 runs (28 atoms, spin-polarised): 81 s (120 k-points) and 2.3 min (216 k-points) on 16 vCPUs (AMD EPYC).", "r²SCAN single point (28 atoms, 192 k-points, spin-polarised): 2.4 min on 16 vCPUs (AMD EPYC).", "Together these used 96 vCPU-minutes."]}}